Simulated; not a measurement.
{"formula": "CsPbCl3", "space_group": "Pm-3m", "property": "the elastic constants, and the bulk, shear and Young's moduli", "method": {"name": "small strains, starting from the crystal as relaxed in revPBE", "program": "our DFT code", "run_in": "revPBE", "as_run": ["Our DFT code strained the relaxed crystal, in revPBE."], "in_general": "The cell is strained slightly along each independent direction, its atoms are relaxed, and the elastic constants are read from the stresses, in the ground state's own method and magnetic order. The moduli are Hill's means for a dense polycrystal at 0 K. They say how a perfect crystal gives at first, and nothing of when it yields or breaks. Our DFT code, VASP or ABINIT gives the forces and stresses, and our own scripts fit the constants to them. Outside our DFT code they also relax the atoms, and they correct VASP's stress for its cutoff."}, "notes": ["Our DFT code strained the relaxed crystal, in revPBE."], "values": {"bulk_modulus_in_GPa": 19, "shear_modulus_in_GPa": 9, "Young's_modulus_in_GPa": 23}, "structure": {"cell": {"a": 5.834}, "sites": [["Cs", "1a", 0, 0, 0], ["Pb", "1b", 0.5, 0.5, 0.5], ["Cl", "3c", 0, 0.5, 0.5]], "relaxed_in": "revPBE", "starting_structure": "a calculated one from the Materials Project"}, "notes_on_the_results": {"notes": ["Elastic constants in GPa (atoms relaxed under strains of about 1%): C₁₁ = 40.4, C₁₂ = 7.7, C₄₄ = 5.6.", "A polycrystal, by Hill's mean: bulk modulus 18.6 GPa, shear modulus 8.8 GPa, Young's modulus 22.7 GPa, Poisson's ratio 0.30."]}, "run_times": {"this_calculation": ["Our DFT code, revPBE relaxation in a fixed cell for the elastic constants, 2 runs (5 atoms, 5×5×5 k-mesh, 1 step): 3 s each on 4 vCPUs (AMD EPYC)."]}}